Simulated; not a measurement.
{"formula": "TlC6OF5", "space_group": "P-1", "property": "infrared spectrum", "method": {"name": "r²SCAN+rVV10, from the harmonic vibrations at Γ and the Born charges, with the response to a field in r²SCAN", "program": "dft", "known_error": "In our tests of r²SCAN on 200 measured infrared and Raman lines of 41 crystals, half of the frequencies were within 1.6% and nine in ten within 7%, soft ones worst, but no intensity was compared with a measurement."}, "notes": ["By symmetry, the optical modes are 39Ag, seen in Raman spectra alone; and 36Au, seen in infrared spectra alone.", "Only a few kinds of bond are examined in naming a mode's motion, so it may also stretch others.", "The lines are at their harmonic, transverse frequencies. Stability away from Γ wasn't calculated. Intensities are areas, averaged over directions and for a mole of the formula as it's written. A relative one has the largest as 100, and is null where symmetry forbids the line. Only the main shares of the kinetic energy are given.", "The values leave out spin–orbit coupling.", "The remaining notes are on the crystal's structure and ground state.", "The gap in r²SCAN+rVV10 is typically 20 to 30% too narrow, by our tests."], "caution": "Some of these results are doubtful; see the notes after them.", "values": {"infrared_active_lines": 36, "strongest_line_cm-1": 1507, "its_intensity_km_per_mol": 681, "total_intensity_km_per_mol": 3538, "highest_polar_longitudinal_frequency_cm-1": 1665, "lines": [{"frequency_cm-1": 32, "symmetry": "Au", "relative_intensity": 0, "raman_active": false, "kinetic_energy": "F 48%, Tl 34%, C 18%"}, {"frequency_cm-1": 36, "symmetry": "Ag", "relative_intensity": null, "raman_active": true, "kinetic_energy": "Tl 71%, F 19%"}, {"frequency_cm-1": 41, "symmetry": "Ag", "relative_intensity": null, "raman_active": true, "kinetic_energy": "Tl 80%"}, {"frequency_cm-1": 45, "symmetry": "Au", "relative_intensity": 0, "raman_active": false, "kinetic_energy": "F 54%, Tl 28%, C 17%"}, {"frequency_cm-1": 54, "symmetry": "Ag", "relative_intensity": null, "raman_active": true, "kinetic_energy": "Tl 46%, F 34%, C 15%"}, {"frequency_cm-1": 60, "symmetry": "Ag", "relative_intensity": null, "raman_active": true, "kinetic_energy": "Tl 49%, F 34%, C 16%"}, {"frequency_cm-1": 62, "symmetry": "Ag", "relative_intensity": null, "raman_active": true, "kinetic_energy": "F 69%, C 18%", "motion": "turns C₆OF₅ groups"}, {"frequency_cm-1": 79, "symmetry": "Au", "relative_intensity": 4, "raman_active": false, "kinetic_energy": "F 55%, C 17%", "motion": "turns C₆OF₅ groups"}, {"frequency_cm-1": 84, "symmetry": "Au", "relative_intensity": 1, "raman_active": false, "kinetic_energy": "F 72%, C 15%", "motion": "turns C₆OF₅ groups"}, {"frequency_cm-1": 90, "symmetry": "Ag", "relative_intensity": null, "raman_active": true, "kinetic_energy": "F 39%, Tl 31%, C 21%"}, {"frequency_cm-1": 91, "symmetry": "Au", "relative_intensity": 5, "raman_active": false, "kinetic_energy": "Tl 42%, F 36%, C 19%"}, {"frequency_cm-1": 99, "symmetry": "Ag", "relative_intensity": null, "raman_active": true, "kinetic_energy": "F 51%, C 29%"}, {"frequency_cm-1": 104, "symmetry": "Au", "relative_intensity": 1, "raman_active": false, "kinetic_energy": "F 71%, C 16%", "motion": "turns C₆OF₅ groups"}, {"frequency_cm-1": 107, "symmetry": "Ag", "relative_intensity": null, "raman_active": true, "kinetic_energy": "F 44%, C 34%, O 18%", "motion": "shifts C₆OF₅ groups"}, {"frequency_cm-1": 129, "symmetry": "Ag", "relative_intensity": null, "raman_active": true, "kinetic_energy": "F 88%", "motion": "turns C₆OF₅ groups"}, {"frequency_cm-1": 159, "symmetry": "Ag", "relative_intensity": null, "raman_active": true, "kinetic_energy": "F 93%", "motion": "bends C₆OF₅ groups"}, {"frequency_cm-1": 175, "symmetry": "Ag", "relative_intensity": null, "raman_active": true, "kinetic_energy": "F 73%, O 20%", "motion": "bends C₆OF₅ groups"}, {"frequency_cm-1": 180, "symmetry": "Au", "relative_intensity": 2, "raman_active": false, "kinetic_energy": "F 66%, O 23%", "motion": "bends C₆OF₅ groups"}, {"frequency_cm-1": 181, "symmetry": "Au", "relative_intensity": 2, "raman_active": false, "kinetic_energy": "F 84%", "motion": "bends C₆OF₅ groups"}, {"frequency_cm-1": 216, "symmetry": "Ag", "relative_intensity": null, "raman_active": true, "kinetic_energy": "F 61%, O 33%", "motion": "bends C₆OF₅ groups"}, {"frequency_cm-1": 231, "symmetry": "Au", "relative_intensity": 0, "raman_active": false, "kinetic_energy": "F 63%, C 22%", "motion": "bends C₆OF₅ groups"}, {"frequency_cm-1": 234, "symmetry": "Ag", "relative_intensity": null, "raman_active": true, "kinetic_energy": "C 53%, F 36%", "motion": "bends C₆OF₅ groups"}, {"frequency_cm-1": 244, "symmetry": "Au", "relative_intensity": 7, "raman_active": false, "kinetic_energy": "C 37%, F 36%, O 26%", "motion": "bends C₆OF₅ groups"}, {"frequency_cm-1": 268, "symmetry": "Au", "relative_intensity": 0, "raman_active": false, "kinetic_energy": "F 97%", "motion": "bends C₆OF₅ groups"}, {"frequency_cm-1": 270, "symmetry": "Ag", "relative_intensity": null, "raman_active": true, "kinetic_energy": "F 97%", "motion": "bends C₆OF₅ groups"}, {"frequency_cm-1": 276, "symmetry": "Ag", "relative_intensity": null, "raman_active": true, "kinetic_energy": "F 95%", "motion": "bends C₆OF₅ groups"}, {"frequency_cm-1": 276, "symmetry": "Au", "relative_intensity": 0, "raman_active": false, "kinetic_energy": "F 95%", "motion": "bends C₆OF₅ groups"}, {"frequency_cm-1": 299, "symmetry": "Ag", "relative_intensity": null, "raman_active": true, "kinetic_energy": "F 88%", "motion": "bends C₆OF₅ groups"}, {"frequency_cm-1": 306, "symmetry": "Au", "relative_intensity": 0, "raman_active": false, "kinetic_energy": "F 89%", "motion": "bends C₆OF₅ groups"}, {"frequency_cm-1": 328, "symmetry": "Au", "relative_intensity": 0, "raman_active": false, "kinetic_energy": "F 81%", "motion": "bends C₆OF₅ groups"}, {"frequency_cm-1": 329, "symmetry": "Ag", "relative_intensity": null, "raman_active": true, "kinetic_energy": "F 81%", "motion": "bends C₆OF₅ groups"}, {"frequency_cm-1": 351, "symmetry": "Ag", "relative_intensity": null, "raman_active": true, "kinetic_energy": "O 43%, C 33%, F 24%", "motion": "bends C₆OF₅ groups"}, {"frequency_cm-1": 352, "symmetry": "Au", "relative_intensity": 2, "raman_active": false, "kinetic_energy": "C 58%, O 25%, F 17%", "motion": "bends C₆OF₅ groups"}, {"frequency_cm-1": 359, "symmetry": "Ag", "relative_intensity": null, "raman_active": true, "kinetic_energy": "C 59%, O 27%", "motion": "bends C₆OF₅ groups"}, {"frequency_cm-1": 370, "symmetry": "Au", "relative_intensity": 4, "raman_active": false, "kinetic_energy": "O 51%, C 32%, F 17%", "motion": "bends C₆OF₅ groups"}, {"frequency_cm-1": 395, "symmetry": "Ag", "relative_intensity": null, "raman_active": true, "kinetic_energy": "C 88%", "motion": "bends C₆OF₅ groups"}, {"frequency_cm-1": 398, "symmetry": "Au", "relative_intensity": 0, "raman_active": false, "kinetic_energy": "C 86%", "motion": "bends C₆OF₅ groups"}, {"frequency_cm-1": 451, "symmetry": "Ag", "relative_intensity": null, "raman_active": true, "kinetic_energy": "F 64%, C 29%", "motion": "bends C₆OF₅ groups"}, {"frequency_cm-1": 453, "symmetry": "Au", "relative_intensity": 0, "raman_active": false, "kinetic_energy": "F 60%, C 30%", "motion": "bends C₆OF₅ groups"}, {"frequency_cm-1": 455, "symmetry": "Au", "relative_intensity": 1, "raman_active": false, "kinetic_energy": "F 55%, C 31%", "motion": "bends C₆OF₅ groups"}, {"frequency_cm-1": 458, "symmetry": "Ag", "relative_intensity": null, "raman_active": true, "kinetic_energy": "F 54%, C 32%", "motion": "bends C₆OF₅ groups"}, {"frequency_cm-1": 566, "symmetry": "Au", "relative_intensity": 0, "raman_active": false, "kinetic_energy": "F 75%, C 17%", "motion": "stretches C–C symmetrically"}, {"frequency_cm-1": 570, "symmetry": "Ag", "relative_intensity": null, "raman_active": true, "kinetic_energy": "F 76%, C 17%", "motion": "stretches C–C symmetrically"}, {"frequency_cm-1": 615, "symmetry": "Au", "relative_intensity": 0, "raman_active": false, "kinetic_energy": "F 59%, O 24%, C 17%", "motion": "bends C₆OF₅ groups"}, {"frequency_cm-1": 615, "symmetry": "Ag", "relative_intensity": null, "raman_active": true, "kinetic_energy": "F 59%, O 24%, C 17%", "motion": "bends C₆OF₅ groups"}, {"frequency_cm-1": 630, "symmetry": "Ag", "relative_intensity": null, "raman_active": true, "kinetic_energy": "C 96%", "motion": "bends C₆OF₅ groups"}, {"frequency_cm-1": 631, "symmetry": "Au", "relative_intensity": 0, "raman_active": false, "kinetic_energy": "C 95%", "motion": "bends C₆OF₅ groups"}, {"frequency_cm-1": 656, "symmetry": "Au", "relative_intensity": 0, "raman_active": false, "kinetic_energy": "C 95%", "motion": "bends C₆OF₅ groups"}, {"frequency_cm-1": 656, "symmetry": "Ag", "relative_intensity": null, "raman_active": true, "kinetic_energy": "C 96%", "motion": "bends C₆OF₅ groups"}, {"frequency_cm-1": 727, "symmetry": "Au", "relative_intensity": 0, "raman_active": false, "kinetic_energy": "C 96%", "motion": "bends C₆OF₅ groups"}, {"frequency_cm-1": 727, "symmetry": "Ag", "relative_intensity": null, "raman_active": true, "kinetic_energy": "C 96%", "motion": "bends C₆OF₅ groups"}, {"frequency_cm-1": 793, "symmetry": "Au", "relative_intensity": 0, "raman_active": false, "kinetic_energy": "C 85%", "motion": "bends C₆OF₅ groups"}, {"frequency_cm-1": 793, "symmetry": "Ag", "relative_intensity": null, "raman_active": true, "kinetic_energy": "C 85%", "motion": "bends C₆OF₅ groups"}, {"frequency_cm-1": 975, "symmetry": "Au", "relative_intensity": 85, "raman_active": false, "kinetic_energy": "C 56%, F 43%"}, {"frequency_cm-1": 990, "symmetry": "Ag", "relative_intensity": null, "raman_active": true, "kinetic_energy": "C 56%, F 42%"}, {"frequency_cm-1": 1007, "symmetry": "Au", "relative_intensity": 97, "raman_active": false, "kinetic_energy": "C 56%, F 33%", "motion": "stretches C–C"}, {"frequency_cm-1": 1013, "symmetry": "Ag", "relative_intensity": null, "raman_active": true, "kinetic_energy": "C 56%, F 33%", "motion": "stretches C–C"}, {"frequency_cm-1": 1108, "symmetry": "Ag", "relative_intensity": null, "raman_active": true, "kinetic_energy": "C 66%, F 33%", "motion": "stretches C–F"}, {"frequency_cm-1": 1126, "symmetry": "Au", "relative_intensity": 2, "raman_active": false, "kinetic_energy": "C 67%, F 33%", "motion": "stretches C–F"}, {"frequency_cm-1": 1161, "symmetry": "Au", "relative_intensity": 15, "raman_active": false, "kinetic_energy": "C 64%, F 20%, O 16%", "motion": "stretches C–F"}, {"frequency_cm-1": 1174, "symmetry": "Ag", "relative_intensity": null, "raman_active": true, "kinetic_energy": "C 65%, F 21%", "motion": "stretches C–F"}, {"frequency_cm-1": 1290, "symmetry": "Ag", "relative_intensity": null, "raman_active": true, "kinetic_energy": "C 85%", "motion": "stretches C–F"}, {"frequency_cm-1": 1297, "symmetry": "Au", "relative_intensity": 5, "raman_active": false, "kinetic_energy": "C 85%", "motion": "stretches C–F"}, {"frequency_cm-1": 1332, "symmetry": "Au", "relative_intensity": 16, "raman_active": false, "kinetic_energy": "C 99%", "motion": "stretches C–C antisymmetrically"}, {"frequency_cm-1": 1334, "symmetry": "Ag", "relative_intensity": null, "raman_active": true, "kinetic_energy": "C 99%", "motion": "stretches C–C antisymmetrically"}, {"frequency_cm-1": 1473, "symmetry": "Au", "relative_intensity": 75, "raman_active": false, "kinetic_energy": "C 82%"}, {"frequency_cm-1": 1479, "symmetry": "Ag", "relative_intensity": null, "raman_active": true, "kinetic_energy": "C 81%"}, {"frequency_cm-1": 1505, "symmetry": "Au", "relative_intensity": 79, "raman_active": false, "kinetic_energy": "C 94%"}, {"frequency_cm-1": 1507, "symmetry": "Au", "relative_intensity": 100, "raman_active": false, "kinetic_energy": "C 93%", "motion": "stretches C–F"}, {"frequency_cm-1": 1511, "symmetry": "Ag", "relative_intensity": null, "raman_active": true, "kinetic_energy": "C 95%"}, {"frequency_cm-1": 1514, "symmetry": "Ag", "relative_intensity": null, "raman_active": true, "kinetic_energy": "C 92%"}, {"frequency_cm-1": 1620, "symmetry": "Ag", "relative_intensity": null, "raman_active": true, "kinetic_energy": "C 99%", "motion": "stretches C–C"}, {"frequency_cm-1": 1623, "symmetry": "Au", "relative_intensity": 6, "raman_active": false, "kinetic_energy": "C 99%", "motion": "stretches C–C"}, {"frequency_cm-1": 1664, "symmetry": "Au", "relative_intensity": 4, "raman_active": false, "kinetic_energy": "C 99%", "motion": "stretches C–C"}, {"frequency_cm-1": 1668, "symmetry": "Ag", "relative_intensity": null, "raman_active": true, "kinetic_energy": "C 99%", "motion": "stretches C–C"}]}, "structure": {"cell": {"a": 4.161, "b": 8.913, "c": 9.683, "alpha": 109.17, "beta": 102.21, "gamma": 88.6}, "sites": [["Tl", "2i", 0.1975, 0.344, 0.3215], ["C", "2i", 0.0097, 0.8825, 0.3057], ["C", "2i", 0.0241, 0.2258, 0.6232], ["C", "2i", 0.2023, 0.1278, 0.8288], ["C", "2i", 0.2679, 0.3501, 0.6801], ["C", "2i", 0.4462, 0.2485, 0.8895], ["C", "2i", 0.4768, 0.3555, 0.8164], ["O", "2i", 0.2927, 0.454, 0.6127], ["F", "2i", 0.1715, 0.0232, 0.8979], ["F", "2i", 0.1918, 0.7869, 0.5063], ["F", "2i", 0.252, 0.9959, 0.3648], ["F", "2i", 0.2789, 0.5309, 0.1214], ["F", "2i", 0.3446, 0.7394, 0.9811]], "relaxed_in": "r²SCAN+rVV10", "starting_structure": "a measured one from the Crystallography Open Database"}, "ground_state": {"method": "r²SCAN+rVV10", "program": "dft", "energy_above_hull_meV_per_atom": 357, "magnetic_order": "none"}, "notes_on_the_results": {"notes": ["The second strongest line, at 1007 cm⁻¹, is 97% as strong as the strongest, so a small error could make them change places.", "The Born charges, as means over directions and each element's atoms, are 1.68 for Tl, 0.64 for C, −1.78 for O and −0.75 for F. A line's dipole needn't follow from the mean Born charges, since their principal values run from −0.40 to 2.83 for C, from −3.15 to −1.02 for O and from −1.92 to −0.08 for F.", "The remaining notes are on the crystal's structure and ground state.", "Its volume ends 5% smaller than in the measured structure from which it began. The calculation leaves out thermal and zero-point expansion."]}, "run_times": {"this_property": ["r²SCAN+rVV10 finite-difference Γ-point phonons with their ground state (26 atoms, 60 k-points): 15 min on 16 vCPUs (Intel Xeon).", "r²SCAN DFPT permittivity and Born charges with their ground state (26 atoms, 60 k-points, further k-points of its own for the field's response): 80 s on 16 vCPUs (Intel Xeon).", "Together these used 4.4 vCPU-hours."]}}